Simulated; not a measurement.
{"series": "Co adatoms on faces of Ni", "what_changes": "the face", "about": "These values are gathered from the members' own records, and the series may have further members that aren't given here. A pair of members is compared in the methods that have both. The methods disagree on it if two put it in opposite orders, each by more than any stated margin, and it's otherwise too close to tell if one is within that margin. Signs are counted likewise. A percentage is null where the mean size is within the margin. Agreement between methods doesn't show that they're right.", "quantities": [{"quantity": "barrier for hopping, in the easiest direction, in eV", "methods_and_checks": ["Plane-wave PAW in the DFT code. Sites and paths were searched on a learned potential that was corrected to each member's first method, and were converged in every semilocal one, while any hybrid's values are single points. A barrier for hopping is the highest saddle on the lowest route that was found from the adatom's lowest site to a copy of it, less that site's energy. On flat faces, mostly of metals, r²SCAN+rVV10's barriers have a median error of 26% against 87 measurements, which misses our mark of 20%."], "members": [{"member": "Ni(100)", "RPBE": 0.746, "r²SCAN+rVV10": 0.741}, {"member": "Ni(111)", "RPBE": 0.098, "r²SCAN+rVV10": 0.07}], "agreement": {"margin": 0.02, "r²SCAN+rVV10 against RPBE": {"on_each_member's_sign": {"agree": 2, "disagree": 0}, "on_each_pair's_order": {"agree": 1, "disagree": 0}, "mean_difference": -0.0165, "mean_absolute_difference_as_percent_of_the_mean_size": 3.9, "mean_absolute_difference_in_changes_between_members_as_percent_of_their_mean_size": 3.5}}}, {"quantity": "adsorption energy, in eV", "methods_and_checks": ["Plane-wave PAW in the DFT code. Sites and paths were searched on a learned potential that was corrected to each member's first method, and were converged in every semilocal one, while any hybrid's values are single points. An adsorption energy is from the clean slab and the free atom, and is negative where the atom binds. Against 26 measured adsorption energies of metal atoms, nearly all on metals, r²SCAN+rVV10's median error is 26% (0.53 eV; always guessing the measured median gives 15%), and it binds too strongly in 21. That misses our mark of 10%."], "members": [{"member": "Ni(100)", "RPBE": -3.555, "r²SCAN+rVV10": -4.241}, {"member": "Ni(111)", "RPBE": -3.103, "r²SCAN+rVV10": -3.667}], "agreement": {"margin": 0.02, "r²SCAN+rVV10 against RPBE": {"on_each_member's_sign": {"agree": 2, "disagree": 0}, "on_each_pair's_order": {"agree": 1, "disagree": 0}, "mean_difference": -0.625, "mean_absolute_difference_as_percent_of_the_mean_size": 18.8, "mean_absolute_difference_in_changes_between_members_as_percent_of_their_mean_size": 27.0}}}]}